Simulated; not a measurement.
{"formula": "PbVO2(SeO3)F", "space_group": "Pbca", "property": "relaxed structure and ground state", "method": {"name": "r²SCAN0", "program": "dft", "in_general": "The crystal is relaxed with density functional theory in a plane-wave PAW code, using r²SCAN0, a hybrid of r²SCAN with a quarter of exact exchange, with spin. DFT starts from a learned potential's guess (PET-MAD or PET-OMat) where that lies near the starting structure, and from the starting structure too where the guess goes far. A few collinear magnetic orders are tried wherever a moment survives, and the relaxation keeps the starting symmetry unless such an order lowers it. All this is at 0 K, for perfectly ordered crystals, without zero-point energy, spin–orbit coupling, a Hubbard U or long-range dispersion forces. Here r²SCAN relaxes each crystal first and searches its magnetic orders. r²SCAN0 then relaxes it again on a coarser k-mesh, and its energy is corrected to the usual mesh by the change that r²SCAN shows between the two. In HSE06, where we tested it, that leaves an error of about 2 meV per atom in an insulator, and up to 20 in a metal. Where both functionals give a crystal no moments and a gap of over 0.15 eV, and r²SCAN shows that the coarser mesh displaces its structure, that is corrected in the same way.", "caveats": ["Spin–orbit coupling, which is left out, may narrow this gap. In our tests on 186 insulators with lead, pooled over methods from PBE and r²SCAN to hybrids and G₀W₀, it took 0.3 eV off the gap in the median, and up to 1.4."]}, "values": {"volume_Å3_per_atom": 14.34, "density_g_per_cm3": 5.61, "band_gap_eV": 5.16, "least_direct_gap_eV": 5.16, "magnetic_order": "none"}, "structure": {"cell": {"a": 8.116, "b": 12.953, "c": 9.82}, "sites": [["Pb", "8c", 0.1447, 0.1717, 0.238], ["V", "8c", 0.0829, 0.5964, 0.9485], ["Se", "8c", 0.1749, 0.5887, 0.5503], ["O", "8c", 0.0463, 0.0148, 0.3729], ["O", "8c", 0.1348, 0.6078, 0.3871], ["O", "8c", 0.1389, 0.15, 0.5657], ["O", "8c", 0.1757, 0.666, 0.8396], ["O", "8c", 0.2308, 0.0392, 0.0532], ["F", "8c", 0.0986, 0.6983, 0.0994]], "relaxed_in": "r²SCAN0", "starting_structure": "a measured one from the Crystallography Open Database", "before_relaxation": {"space_group": "Pbca", "cell": {"a": 8.147, "b": 13.026, "c": 9.812}, "sites": [["Pb", "8c", 0.142, 0.1733, 0.2343], ["V", "8c", 0.0827, 0.5972, 0.9502], ["Se", "8c", 0.1724, 0.5891, 0.55], ["O", "8c", 0.0449, 0.0155, 0.3717], ["O", "8c", 0.1336, 0.6076, 0.3845], ["O", "8c", 0.1411, 0.152, 0.5681], ["O", "8c", 0.1766, 0.6664, 0.8364], ["O", "8c", 0.2279, 0.04, 0.054], ["F", "8c", 0.0977, 0.7014, 0.0997]]}}, "measured": ["Measured at an unlisted temperature: a = 8.147 Å, b = 13.026 Å and c = 9.812 Å (Cao et al., Inorganic Chemistry, 2014; COD 4340647). The relaxed volume is 0.9% smaller. In the measured cell, the relaxed fractional coordinates put every atom within 0.05 Å of its measured place."], "notes_on_the_results": {"notes": ["Relaxed PbVO₂(SeO₃)F: space group Pbca, 72 atoms in the primitive cell, 14.34 Å³ per atom, 5.61 g/cm³", "Neighbours: Pb has 6 O at 2.46 to 2.86 Å and 2 F at 2.51 and 2.56 Å [1 more O at 3.23 Å]. V has 5 O (2 at 1.59 to 1.65, 2 at 1.93 to 1.97 and 1 at 2.30 Å, the nearest two 106° apart) and 1 F at 1.99 Å [VO₅F octahedron, uneven bonds, angles 76 to 106°]. Se has 3 O (1 at 1.65, 1 at 1.71 and 1 at 1.72 Å) [SeO₃ trigonal pyramid]. O1 has 2 V at 1.65 and 2.30 Å (98° apart) and 1 Pb at 2.55 Å. O2 has 1 Se at 1.65 Å and 2 Pb at 2.46 and 2.71 Å. O3 and O5 have 1 Se at 1.71 to 1.72 Å, 1 V at 1.93 to 1.97 Å (Se–O–V 124 to 130°) and 1 Pb at 2.59 to 2.86 Å. O4 has 1 V at 1.59 Å and 1 Pb at 2.75 Å (V–O–Pb 159°). F has 1 V at 1.99 Å and 2 Pb at 2.51 and 2.56 Å. The shortest V–V distance is 3.01 Å and Pb–V 3.72 Å.", "Formation energy: −1.843 eV per atom, from fcc Pb (space group Fm-3m), bcc V (space group Im-3m), trigonal Se (space group P3_121), O₂ molecules and F₂ molecules.", "Magnetism: no moments.", "r²SCAN had relaxed the crystal to 14.48 Å³ per atom.", "Band gap (r²SCAN0): 5.16 eV, direct, at Γ. Spin–orbit coupling, which is left out, may narrow this gap. In our tests on 186 insulators with lead, pooled over methods from PBE and r²SCAN to hybrids and G₀W₀, it took 0.3 eV off the gap in the median, and up to 1.4. On this structure r²SCAN's gap is 3.18 eV, and direct."]}, "run_times": {"this_calculation": ["The learned potential PET-OMat, first guess at the structure, which DFT may not use (72 atoms): 13 s on 4 vCPUs (Intel Xeon).", "r²SCAN single point, 2 runs (72 atoms): 27 s (12 k-points, spin-polarised) and 44 s (54 k-points) on 16 vCPUs.", "r²SCAN single point (72 atoms, 4 k-points): 24 s on 4 vCPUs (Intel Xeon).", "r²SCAN relaxation, 2 runs (72 atoms): 45 s (12 k-points, 11 steps) and 51 s (54 k-points, 2 steps) on 16 vCPUs.", "r²SCAN0 relaxation (72 atoms, 4 k-points, 9 steps): 3.3 min on 32 vCPUs (Intel Xeon).", "r²SCAN single point with band energies, 2 runs (72 atoms, 12 k-points): 38 s (bands at 11 k-points) and 87 s (bands at 48 k-points) on 16 vCPUs (Intel Xeon).", "r²SCAN0 single point with band energies (72 atoms, 4 k-points, bands at 1 k-point): 59 s on 32 vCPUs (AMD EPYC).", "Together these used 3.6 vCPU-hours."]}}